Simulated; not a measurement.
{"material": "amorphous Hf₇₄Si₁₉Al₇ oxynitride with 48% N", "nominal_atomic_percent": {"Al": 2.71, "Hf": 28.63, "N": 29.43, "O": 31.88, "Si": 7.35}, "how_its_cells_were_made": "The learned potential PET-MAD-S 1.6 cooled 6 melts of about 100 atoms (starting temperature 3900 to 4500 K) at 86 to 280 K/ps, with its pressure corrected to DFT's, to 45% of their starting temperature, and then to 300 K in a few ps. VASP, in r²SCAN+rVV10 without spin, then relaxed each glass's atoms and volume at 0 K. Springs kept the hot anions from pairing. So fast a quench leaves more disorder than a real glass has, and the composition may really crystallise or unmix.", "cell": "Number 6 of 6. One cell's values scatter about the glass's.", "atoms_in_the_cell": {"Al": 2, "Hf": 29, "N": 30, "O": 32, "Si": 8}, "structure": {"method": "A learned potential's quench, last relaxed in r²SCAN+rVV10 by our DFT code.", "cubic_cell_side_angstrom": 10.768, "positions_angstrom": {"Al": [[1.06, 0.47, 0.8], [7.28, 1.86, 4.15]], "Hf": [[3.44, 10.15, 2.67], [4.56, 4.26, 8.52], [1.65, 10.5, 5.77], [10.61, 3.86, 1.37], [1.45, 4.31, 9.5], [3.58, 6.19, 4.03], [1.4, 6.76, 0.89], [7.23, 2.51, 0.62], [6.55, 6.95, 5.33], [6.94, 3.92, 6.4], [5.97, 7.85, 2.29], [3.32, 6.94, 7.02], [9.35, 0.73, 6.06], [1.91, 4.3, 6.35], [9.02, 6.78, 0.93], [9.05, 4.63, 9.42], [6.51, 1.21, 8.35], [4.31, 1.56, 5.93], [7.28, 4.74, 2.77], [3.73, 8.4, 10.39], [9.6, 1.26, 9.47], [0.54, 9.32, 9.02], [0.19, 6.04, 3.78], [6.38, 10.16, 0.1], [2.0, 2.65, 3.22], [6.27, 6.8, 9.16], [3.98, 4.78, 0.85], [3.84, 1.39, 0.19], [5.56, 9.17, 7.21]], "N": [[9.91, 7.02, 6.23], [7.39, 8.17, 3.93], [5.71, 3.62, 1.68], [3.53, 4.21, 3.03], [0.7, 8.83, 4.55], [1.52, 9.96, 2.14], [2.95, 0.52, 7.21], [1.73, 8.13, 10.14], [4.26, 10.14, 0.69], [6.36, 9.99, 8.88], [8.19, 0.66, 0.38], [5.75, 1.45, 10.31], [8.48, 4.72, 7.4], [0.71, 2.04, 1.69], [4.69, 7.7, 5.71], [7.24, 7.89, 7.09], [0.26, 0.47, 7.92], [5.4, 2.74, 7.36], [10.52, 5.68, 10.74], [9.46, 9.95, 2.62], [3.7, 1.65, 2.28], [10.6, 7.57, 2.15], [10.46, 10.4, 10.63], [1.72, 6.42, 5.53], [5.55, 2.43, 4.35], [5.37, 5.26, 10.04], [2.12, 0.75, 9.96], [2.77, 5.23, 8.15], [1.88, 4.67, 0.72], [4.42, 7.94, 8.5]], "O": [[1.73, 2.82, 7.97], [8.11, 2.38, 5.65], [7.91, 2.76, 9.39], [8.35, 8.74, 0.5], [9.66, 8.43, 8.49], [2.54, 2.71, 5.26], [8.5, 4.13, 0.69], [5.56, 6.13, 3.43], [3.73, 5.09, 5.76], [5.83, 8.07, 0.14], [5.83, 5.51, 7.38], [9.24, 9.56, 6.17], [7.92, 2.68, 2.73], [3.49, 3.32, 10.08], [7.88, 0.22, 4.43], [6.66, 9.92, 2.3], [5.77, 0.27, 6.47], [10.52, 3.04, 9.93], [3.24, 0.1, 4.6], [9.3, 5.35, 2.7], [1.52, 8.59, 7.05], [10.69, 4.54, 5.61], [4.16, 8.31, 3.05], [0.07, 5.13, 8.12], [8.44, 0.86, 7.88], [1.95, 6.5, 2.92], [7.32, 5.05, 4.81], [8.11, 6.37, 9.78], [0.71, 4.21, 3.21], [3.6, 6.79, 0.88], [7.16, 6.33, 1.57], [0.3, 1.0, 5.1]], "Si": [[1.82, 1.17, 8.32], [9.9, 5.35, 6.78], [4.73, 2.95, 2.94], [8.9, 8.25, 7.06], [0.7, 7.75, 5.85], [7.92, 9.69, 3.41], [0.22, 9.1, 2.91], [9.16, 10.11, 0.92]]}}, "density": {"method": "The volume that VASP's r²SCAN+rVV10 gave after the learned potential's quench.", "known_error": "It was 4% from the measured density (root mean square) in 45 oxide glasses and dense films.", "g_per_cm3": 8.49}, "thermal_conductivity": {"method": "Calculated by the harmonic theory of Allen and Feldman, in r²SCAN+rVV10 without spin, by our plane-wave PAW DFT code. That relaxed the cell's atoms again at its volume, to 0.003 eV/Å, and found its force constants by perturbation theory, at 500 eV and Γ. They were interpolated to 4×4×4 wavevectors, with the long-ranged forces of the Born charges. A mode's diffusivity sums its couplings to the others by the heat flux, and we gave that sum's delta function a Gaussian's standard deviation of 1.3 meV, which is four spacings of the lower half of the modes. The modes have Bose–Einstein statistics, and the structure is frozen at every temperature. Anharmonicity, the long free paths of sound waves, any electrons' heat and a film's interfaces are left out.", "known_error": "It usually reads low, and it failed its check on films. For about 55 bulk oxide glasses at room temperature, it gave a median 0.8 of the measured value, and 0.65 to 1.1 for eight in ten. About a quarter of those were measured as diffusivities, which we multiplied by our own heat capacities. For 19 oxide and nitride films the median was 0.8 too, but that range was 0.5 to 1.6, and it predicted the changes between one laboratory's films no better than assuming none. In–Zn and In–Ga–Zn oxides read 0.45 to 0.75, and no oxide of Hf or Zr could be checked. Other temperatures are nearly unchecked, and the cold values can be much lower still, as Si₃N₄'s was at 100 K.", "at_300_k_w_per_m_k": 0.738, "along_x_y_and_z_at_300_k_w_per_m_k": [0.753, 0.711, 0.751], "by_temperature_w_per_m_k": {"100 K": 0.353, "150 K": 0.486, "200 K": 0.594, "250 K": 0.676, "300 K": 0.738, "400 K": 0.819, "500 K": 0.866, "600 K": 0.894}}, "dielectric_response": {"method": "Perturbation theory in r²SCAN+rVV10 by our DFT code, on a shifted 2×2×2 mesh, with the ions' part from the harmonic modes at Γ. One soft mode can dominate that part in a cell.", "known_error": "These weren't themselves checked against measurements. In 356 oxide cells both constants were a median 2% above those of a method in VASP, whose static constant erred by about 25% against measured oxides. That one was 1.6 to 1.8 times too high for five of nine films with much La or Zr, and only 0.4 to 0.6 of the four highest measured constants, those of Nb₂O₅, SrTa₂O₆, LaLuO₃ and a bismuth borate.", "electronic_dielectric_constant": 5.26, "static_dielectric_constant": 18.2, "mean_born_charges_e": {"Al": 2.84, "Hf": 4.75, "N": -3.0, "O": -2.53, "Si": 3.43}}, "notes_on_the_results": {"remarks": ["1 of the 6 melts showed Bragg peaks at first, and ended amorphous only when cooled again, faster."]}, "run_times": ["r²SCAN+rVV10 relaxation, perturbation theory with a field and Allen–Feldman sums in our DFT code (101 atoms): 767 s on 16 vCPUs (AMD EPYC)."]}